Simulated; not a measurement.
{"formula": "LuNi", "space_group": "Pnma", "property": "relaxed structure and ground state", "method": {"name": "r²SCAN", "program": "ABINIT 10.8.3", "in_general": "The crystal is relaxed with density functional theory in ABINIT, a plane-wave PAW code, using r²SCAN, a meta-GGA functional, with spin. DFT starts from a learned potential's guess (PET-MAD or PET-OMat) where that lies near the starting structure, and from the starting structure too where the guess goes far. A few collinear magnetic orders are tried wherever a moment survives, and the relaxation keeps the starting symmetry unless such an order lowers it. All this is at 0 K, for perfectly ordered crystals, without zero-point energy, spin–orbit coupling, a Hubbard U or long-range dispersion forces. ABINIT's PAW files are the JTH set, which was made with PBE."}, "structure": {"cell": {"a": 6.961, "b": 4.006, "c": 5.317}, "sites": [["Lu", "4c", 0.1792, 0.25, 0.1294], ["Ni", "4c", 0.0362, 0.25, 0.6236]], "relaxed_in": "r²SCAN", "starting_structure": "a calculated one from the Materials Project", "before_relaxation": {"space_group": "Pnma", "cell": {"a": 6.887, "b": 4.015, "c": 5.297}, "sites": [["Lu", "4c", 0.1798, 0.25, 0.1321], ["Ni", "4c", 0.0355, 0.25, 0.626]]}}, "values": {"volume_Å3_per_atom": 18.53, "density_g_per_cm3": 10.47, "formation_energy_eV_per_atom": -0.45, "band_gap_eV": 0.0, "magnetic_order": "none"}, "notes_on_the_results": {"notes": ["Relaxed LuNi: space group Pnma, 8 atoms in the primitive cell, 18.53 Å³ per atom, 10.47 g/cm³", "Neighbours: Lu has 7 Ni at 2.81 to 2.87 Å and 6 Lu (4 at 3.47 and 2 at 3.48 Å). Ni has 2 Ni at 2.45 Å (110° apart) and 7 Lu at 2.81 to 2.87 Å.", "Formation energy: −0.450 eV per atom, from hcp Lu (space group P6_3/mmc) and ferromagnetic fcc Ni (space group Fm-3m).", "Magnetism: no moments. No lower state came from starting with parallel spins.", "Band gap (r²SCAN): none, so it is a metal. The density of states at the Fermi level, averaged over about 0.1 eV, is 0.57 per eV per atom."]}, "run_times": {"this_calculation": ["ABINIT, r²SCAN single point, 5 runs (8 atoms): from 4.9 min (160 k-points, light settings) to 18 min (280 k-points) on 16 vCPUs, summing to 53 min.", "The learned potential PET-OMat, finite-difference Hessian to precondition DFT's relaxation (8 atoms): 7 s on 4 vCPUs (Intel Xeon).", "ABINIT, r²SCAN relaxation (8 atoms, 120 k-points, 4 steps): 24 min on 16 vCPUs (Intel Xeon).", "ABINIT, r²SCAN single point with band energies (8 atoms, 280 k-points, bands at 170 k-points): 22 min on 16 vCPUs (Intel Xeon).", "Together these used 26 vCPU-hours."]}}